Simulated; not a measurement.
{"title": "C(CH₃)₃* → H* + CH₂C(CH₃)₂(g), at two bonded surface atoms (Ga–C(CH₃)₃ and bare Sb) on GaSb(110)", "sort": "β-hydride elimination", "process": "epitaxy on GaSb from the vapour, or its doping, pretreatment or contamination", "equation": "C(CH₃)₃* → H* + CH₂C(CH₃)₂(g)", "surface": "GaSb(110): unreconstructed, and the face of cleavage rather than the usual one of growth. It is clean but for the reacting site. The site is two bonded surface atoms (Ga and Sb), of which the first bears C(CH₃)₃ and the second nothing. In the equation, * marks a group on the surface.", "series": [{"series": "β-hydride elimination, as the reaction changes (crystal: GaSb; face: (110); cover of the other sites: none; site: two bonded surface atoms; other atom's group: nothing)", "what_changes": "the reaction", "here": "C(CH₃)₃* → H* + CH₂C(CH₃)₂(g), at two bonded surface atoms (Ga–C(CH₃)₃ and bare Sb)"}, {"series": "β-hydride elimination, as the crystal changes (reaction: C(CH₃)₃* → H* + CH₂C(CH₃)₂(g); face: (110); cover of the other sites: none; site: two bonded surface atoms; other atom's group: nothing)", "what_changes": "the crystal", "here": "GaSb, at two bonded surface atoms (Ga–C(CH₃)₃ and bare Sb)"}], "method": {"slab": "The slab has 5 atomic layers, and was built at the bulk's r²SCAN+rVV10 lattice constants. Its lowest layer is held, as is the underside's ending of H. The top's reconstruction and cover were chosen, and weren't tested against others. For this record DFT relaxed all but the 24 held atoms of the slab's 85 (Ga₃₀Sb₃₀C₄H₂₁), in a periodic cell of 12.95 by 12.21 Å at 90° (1.58 nm²) that is 27.5 Å high.", "dft": "Plane-wave PAW DFT in our DFT code, with a cutoff of 510 eV (around which the plane waves fade out), a 2×2 mesh of k-points shifted from Γ by 0.5 and 0.5 of a step, Gaussian smearing of 0.02 eV and a dipole correction. Each gas is one molecule in a box, at the same cutoff. Structures were converged on r²SCAN+rVV10's own forces, to 0.03 eV/Å unless a doubt says otherwise, by our optimiser, in which a learned potential only chooses the next point. Each energy is then a single point with a search for lower electronic states, magnetic ones included. The values in HSE06-D3(BJ), rev-vdW-DF2 and RPBE are such single points on r²SCAN+rVV10's structures, and not those methods' own minima or saddles. RPBE has no dispersion term, so can put a state that dispersion binds, as it does a large adsorbed molecule, far too high.", "search": "Paths were searched with the potential PET-MAD (PET-MAD-S 1.6, learned from r²SCAN without spin), with D3(BJ) added. From 12 choices of reacting atoms it relaxed 100 poses with the bonds half made, tried to climb from 14 of them to saddles, and drove the bonds from 10 other starts, and found 8 paths, repeats included. The choices were of these sorts: the group's β H atom goes to the Ga atom that bore the alkyl; the group's β H atom goes to a surface Sb atom that is bonded to its site; the group's β H atom goes to a surface Ga atom that is two bonds from its site. 2 of the lowest paths were then tried in DFT. The record gives one that runs downhill from the gas if there is one, and otherwise the lowest, preferring those without side reactions. Each saddle has a negative curvature in DFT, and was followed down on both sides. A lower path, or another reaction altogether, may exist.", "zero_point_terms": "They are harmonic, from the vibrations of 19 atoms at and around the reacting bonds, with all the others held. Each is for r²SCAN+rVV10's own states, and needn't suit a method whose value is between others.", "warnings": "The optimiser's points go through the program's interface for dynamics, which can warn of a trajectory's energy whenever the search jumps to an unrelated structure. A real change of electronic state at a given structure shows against its single point, and is then listed as a doubt."}, "known_errors": ["Too few measurements were found to check this sort of step. Against 2 barriers to ethylene's leaving from ethyl groups on Si(001), with and without Ge, with zero-point terms added and the lowest of our mechanisms for each, r²SCAN+rVV10 was off by 0.06 eV on average (3% of their mean size), and too high in 1. On the same structures the error was 0.17 eV (9%) in HSE06-D3(BJ), 0.16 eV (8%) in rev-vdW-DF2, 0.59 eV (31%) in RPBE. Both references rest on desorption peaks with an assumed prefactor, and are uncertain by about 15%.", "In 94 random steps of this kind, a second search with two to four times the tries found a path more than 0.1 eV lower, or one with no barrier, in 6, where barriers averaged 1.0 eV. Six slower ones hadn't ended, and neither search can find a mechanism that wasn't among its routes.", "On our structures, mostly of non-metals, VASP's single points repeated 133 of r²SCAN+rVV10's barriers to 0.008 eV on average (1% of their mean size), and 159 reaction energies to 0.012 eV (1%). A finer k-mesh moved such values by under 0.01 eV on average (under 1%), and by 0.17 eV at most.", "Energies are electronic ones, extrapolated to no smearing, with no zero-point, thermal or entropy terms and no spin–orbit coupling. They hold for this slab and coverage, and the slab's size wasn't varied for this case."], "doubts": ["Some of these results are doubtful; see the notes after them."], "reacting_bonds": {"site_and_mechanism": "the group's β H atom goes to a surface Sb atom that is bonded to its site", "bonds_to_form": ["H84–Sb4"], "bonds_to_break": ["C82–H84"], "bonds_free_to_break_or_stay": ["Ga8–C82", "Ga8–C73"]}, "outcome": "One saddle was found on the path.", "values": [{"quantity": "barrier", "definition": "The energy of the saddle less that of the path's start. In rev-vdW-DF2, another of the path's saddles or minima gives a larger value, which is the one given.", "eV": null}, {"quantity": "reverse barrier", "definition": "The energy of the saddle less that of the path's end.", "eV": null}, {"quantity": "reaction energy", "definition": "The energy of the products apart less that of the surface before the step. It's negative where the step releases energy. The surface after was relaxed from this path's end, and may not be in its lowest form.", "eV": {"r²SCAN+rVV10": 1.38, "HSE06-D3(BJ)": 1.35, "rev-vdW-DF2": 1.28, "RPBE": 0.45}, "agreement": "The slab's 3 methods with dispersion agree on the sign, and span 0.10 eV, or 7% of r²SCAN+rVV10's value. RPBE, without dispersion, has the same sign as r²SCAN+rVV10.", "zero_point_term_to_add_eV": {"r²SCAN+rVV10": -0.17}}, {"quantity": "reaction energy to the lowest product found", "definition": "The same equation's energy, to the lowest product of a separate search over sites and conformers, which a learned potential proposed and DFT relaxed. No path to that product was calculated. This case's series take this value. Its route or site, before it relaxed: the group's β H atom goes to the Ga atom that bore the alkyl. In it Ga8 is bonded to H76, Sb20, Sb5 and Sb4; H76 is bonded to Ga8.", "eV": {"r²SCAN+rVV10": 1.12, "HSE06-D3(BJ)": 1.28, "rev-vdW-DF2": 1.0, "RPBE": 0.17}, "agreement": "The slab's 3 methods with dispersion agree on the sign, and span 0.28 eV, or 25% of r²SCAN+rVV10's value. RPBE, without dispersion, has the same sign as r²SCAN+rVV10."}, {"quantity": "reaction energy before anything leaves", "definition": "The energy of the path's end less that of the surface before the step.", "eV": {"r²SCAN+rVV10": 1.28, "HSE06-D3(BJ)": 1.19, "rev-vdW-DF2": 1.34, "RPBE": 1.25}, "agreement": "The slab's 3 methods with dispersion agree on the sign, and span 0.15 eV, or 12% of r²SCAN+rVV10's value. RPBE, without dispersion, has the same sign as r²SCAN+rVV10.", "zero_point_term_to_add_eV": {"r²SCAN+rVV10": -0.18}}, {"quantity": "desorption energy of what leaves", "definition": "The energy of the products apart less that of the path's end. It includes the surface's relaxation afterwards, and no barrier to it was searched for.", "eV": {"r²SCAN+rVV10": 0.1, "HSE06-D3(BJ)": 0.17, "rev-vdW-DF2": -0.06, "RPBE": -0.79}, "agreement": "The slab's 3 methods with dispersion disagree on the sign, and span 0.23 eV. RPBE, without dispersion, has the opposite sign to r²SCAN+rVV10.", "zero_point_term_to_add_eV": {"r²SCAN+rVV10": 0.01}}], "notes": ["No rate is given, since the barrier or the vibrations that were calculated don't support one.", "HSE06-D3(BJ)'s values are less sure, since the program warned of the surface before the step (gap may close)."], "states": {"about": "All of these are r²SCAN+rVV10's, unless a key names another method. An atom's number is its place in the cell, and a bonded neighbour is any atom within about 1.3 times the sum of the covalent radii, which at a saddle can be a mere contact. Energies count from the surface before the step, with any arriving gas far away. An imaginary wavenumber is from DFT's curvature along a direction that the optimiser's model gave, so its size is a lower limit. Stiff vibrations are the harmonic ones above 1300 cm⁻¹, of the atoms around the reacting bonds alone. Atoms' moments are Hirshfeld's. A slab's gap and edges are those of the whole thin slab at its k-points, surface states and underside included, so they aren't the material's own. Those points omit Γ, so they can overstate even the slab's gap, and serve only to compare states. Where a molecule has no bound empty level, its LUMO is a state of its box. The dipole is the whole cell's, and is positive where its positive end is on top.", "in_order": [{"state": "the surface before the step", "is": "a minimum", "energy_eV": 0.0, "lengths_Å": {"H84–Sb4": 5.5, "C82–H84": 1.09, "Ga8–C82": 2.91, "Ga8–C73": 2.04}, "bonded_neighbours_Å": {"Sb4": "Ga7 2.59, Ga16 2.60, Ga8 2.67", "Ga8": "C73 2.04, Sb4 2.67, Sb5 2.69, Sb20 2.73", "C73": "C82 1.52, C74 1.52, C78 1.53, Ga8 2.04", "C82": "H85 1.09, H84 1.09, H83 1.10, C73 1.52", "H84": "C82 1.09"}, "bader_charges_e": {"Sb4": -0.32, "Ga8": 0.61, "C73": -0.24, "C82": 0.03, "H84": -0.03}, "moments_muB": {"cell": 0.99, "Sb5": 0.12}, "gap_eV": {"r²SCAN+rVV10": 0.07, "HSE06-D3(BJ)": 0.15}, "band_edges_from_the_vacuum_eV": {"HSE06-D3(BJ)": {"highest_filled": -5.16, "lowest_empty": -5.01}}, "dipole_e_Å": -0.03}, {"state": "the path's start", "is": "a minimum", "energy_eV": -0.06, "lengths_Å": {"H84–Sb4": 3.16, "C82–H84": 1.09, "Ga8–C82": 2.88, "Ga8–C73": 2.03}, "bonded_neighbours_Å": {"Sb4": "Ga7 2.60, Ga16 2.63, Ga8 2.75", "Ga8": "C73 2.03, Sb5 2.64, Sb20 2.73, Sb4 2.75", "C73": "C78 1.52, C82 1.53, C74 1.53, Ga8 2.03", "C82": "H84 1.09, H85 1.09, H83 1.10, C73 1.53", "H84": "C82 1.09"}, "bader_charges_e": {"Sb4": -0.3, "Ga8": 0.63, "C73": -0.24, "C82": 0.03, "H84": -0.02}, "moments_muB": {"cell": 1.0, "Sb4": 0.56}, "gap_eV": {"r²SCAN+rVV10": 0.44, "HSE06-D3(BJ)": 0.73}, "dipole_e_Å": 0.11}, {"state": "the saddle", "is": "a saddle", "energy_eV": 1.8, "lengths_Å": {"H84–Sb4": 1.79, "C82–H84": 1.89, "Ga8–C82": 2.88, "Ga8–C73": 2.11}, "angles_deg": {"C82–H84–Sb4": 129}, "imaginary_wavenumber_per_cm": 847, "bonded_neighbours_Å": {"Sb4": "H84 1.79, Ga7 2.63, Ga16 2.63, Ga8 2.67", "Ga8": "C73 2.11, Sb5 2.66, Sb4 2.67, Sb20 2.68", "C73": "C82 1.46, C78 1.52, C74 1.53, Ga8 2.11", "C82": "H85 1.09, H83 1.09, C73 1.46", "H84": "Sb4 1.79"}, "bader_charges_e": {"Sb4": -0.12, "Ga8": 0.58, "C73": -0.2, "C82": -0.1, "H84": -0.18}, "moments_muB": {"cell": 1.0, "C82": 0.44, "Sb4": 0.17}, "gap_eV": {"r²SCAN+rVV10": 0.96, "HSE06-D3(BJ)": 1.33}, "dipole_e_Å": 0.24}, {"state": "the path's end", "is": "a minimum", "energy_eV": 1.28, "lengths_Å": {"H84–Sb4": 1.71, "C82–H84": 3.49, "Ga8–C82": 2.73, "Ga8–C73": 2.19}, "bonded_neighbours_Å": {"Sb4": "H84 1.71, Ga7 2.64, Ga16 2.66, Ga8 2.76", "Ga8": "C73 2.19, Sb5 2.66, Sb4 2.76, Sb20 2.78", "C73": "C82 1.41, C78 1.51, C74 1.52, Ga8 2.19", "C82": "H83 1.08, H85 1.08, C73 1.41", "H84": "Sb4 1.71"}, "bader_charges_e": {"Sb4": 0.01, "Ga8": 0.54, "C73": -0.17, "C82": -0.11, "H84": -0.29}, "moments_muB": {"cell": 1.0, "C82": 0.44, "Ga8": 0.15}, "gap_eV": {"r²SCAN+rVV10": 0.71, "HSE06-D3(BJ)": 1.03}, "dipole_e_Å": 0.24}, {"state": "the surface after the step", "is": "a minimum", "lengths_Å": {"H84–Sb4": 1.71}, "stiff_vibrations_per_cm": [1925], "bonded_neighbours_Å": {"Sb4": "H84 1.71, Ga7 2.63, Ga16 2.67, Ga8 2.75", "Ga8": "Sb20 2.67, Sb5 2.68, Sb4 2.75", "H84": "Sb4 1.71"}, "bader_charges_e": {"Sb4": 0.03, "Ga8": 0.26, "H84": -0.29}, "moments_muB": {"cell": 1.0, "Ga8": 0.46, "Sb5": 0.12}, "gap_eV": {"r²SCAN+rVV10": 0.8, "HSE06-D3(BJ)": 1.02}, "band_edges_from_the_vacuum_eV": {"r²SCAN+rVV10": {"highest_filled": -4.53, "lowest_empty": -3.74}, "HSE06-D3(BJ)": {"highest_filled": -4.58, "lowest_empty": -3.56}}, "dipole_e_Å": 0.06}, {"state": "the leaving gas", "is": "a molecule of C₄H₈", "bonded_neighbours_Å": {"C73": "C82 1.33, C78 1.50, C74 1.50", "C82": "H83 1.08, H85 1.08, C73 1.33"}, "bader_charges_e": {"C73": -0.01, "C82": -0.05}, "homo_lumo_gap_eV": {"r²SCAN+rVV10": 5.79, "HSE06-D3(BJ)": 6.17}}]}, "structures": {"about": "Positions in Å of the reacting groups and the atoms that hold them, with the vacuum along +z. The slab is periodic in its plane, so two bonded atoms may be printed a cell apart. The minima and saddles are r²SCAN+rVV10's.", "the path's start": "Sb4 2.26 4.59 15.92; Sb5 6.58 4.11 16.25; Ga7 -0.09 5.61 15.51; Ga8 4.64 5.91 16.28; Ga16 2.17 2.99 13.82; Sb20 4.32 7.44 14.05; C73 4.60 6.66 18.17; C74 6.03 7.02 18.56; H75 6.04 7.44 19.57; H76 6.69 6.15 18.57; H77 6.47 7.77 17.90; C78 3.71 7.87 18.27; H79 3.67 8.24 19.31; H80 4.08 8.70 17.65; H81 2.68 7.66 17.96; C82 4.09 5.55 19.08; H83 4.18 5.87 20.13; H84 3.04 5.31 18.90; H85 4.67 4.62 18.98", "the saddle": "Sb4 2.22 4.59 15.78; Sb5 6.50 4.17 16.25; Ga7 -0.17 5.65 15.52; Ga8 4.50 5.92 16.15; Ga16 2.16 2.85 13.80; Sb20 4.37 7.53 14.01; C73 4.14 6.33 18.19; C74 5.52 6.68 18.77; H75 5.41 6.99 19.82; H76 6.20 5.82 18.75; H77 5.99 7.50 18.22; C78 3.20 7.52 18.30; H79 2.97 7.74 19.35; H80 3.64 8.42 17.87; H81 2.25 7.35 17.79; C82 3.59 5.11 18.75; H83 2.63 5.13 19.27; H84 2.57 4.16 17.47; H85 4.24 4.28 18.98", "the path's end": "Sb4 2.24 4.56 15.91; Sb5 6.57 4.08 16.29; Ga7 -0.14 5.63 15.52; Ga8 4.63 5.89 16.31; Ga16 2.17 2.96 13.78; Sb20 4.33 7.46 14.04; C73 4.57 6.60 18.39; C74 6.02 6.97 18.69; H75 6.07 7.40 19.70; H76 6.67 6.10 18.67; H77 6.40 7.72 17.99; C78 3.64 7.79 18.42; H79 3.56 8.17 19.44; H80 4.00 8.60 17.79; H81 2.63 7.53 18.08; C82 4.10 5.40 18.95; H83 3.04 5.21 19.05; H84 1.90 3.40 17.11; H85 4.78 4.59 19.21"}, "notes_on_the_results": {"doubts": ["The program warned of the lowest product in HSE06-D3(BJ) (gap may close).", "Another proposed path, which might be lower, came to nothing in DFT. The path has a hump, at which no saddle was found."]}, "run_times": ["relaxations with the learned potential PET-MAD and D3(BJ) (85 atoms): 57 s on 8 vCPUs (AMD EPYC).", "search for the step's paths with the learned potential PET-MAD and D3(BJ) (85 atoms): 723 s on 16 vCPUs (Intel Xeon).", "r²SCAN+rVV10 relaxation in our DFT code, with the learned potential PET-MAD choosing the steps, 3 runs (73 to 85 atoms): 419 to 1,208 s each on 16 vCPUs (AMD EPYC, Intel Xeon).", "r²SCAN+rVV10 single point in our DFT code, with a search for lower electronic states, 6 runs (73 to 85 atoms): 307 to 1,154 s each on 16 vCPUs (AMD EPYC, AMD EPYC 9755, Intel Xeon, Intel Xeon 6975P-C, Intel Xeon Platinum 8488C).", "r²SCAN+rVV10 search for saddles and their ends in our DFT code, with the learned potential PET-MAD choosing the steps (85 atoms): 23,433 s on 16 vCPUs (Intel Xeon).", "search for the lowest product with the learned potential PET-MAD and D3(BJ) (85 atoms): 140 s on 16 vCPUs (Intel Xeon).", "r²SCAN+rVV10 relaxation of a molecule in our DFT code, with the learned potential PET-MAD choosing the steps (12 atoms): 15 s on 8 vCPUs (AMD EPYC).", "r²SCAN+rVV10 single point of a molecule in our DFT code, with a search for lower electronic states (12 atoms): 28 s on 8 vCPUs (AMD EPYC).", "rev-vdW-DF2 single point in our DFT code, with a search for lower electronic states, 2 runs (73 to 85 atoms): 286 to 568 s each on 16 vCPUs (Intel Xeon).", "RPBE single point in our DFT code, with a search for lower electronic states, 2 runs (73 to 85 atoms): 351 to 437 s each on 16 vCPUs (Intel Xeon).", "HSE06-D3(BJ) single point in our DFT code, with a search for lower electronic states, 2 runs (73 to 85 atoms): 26 to 29 s each on one H100.", "rev-vdW-DF2 single point of a molecule in our DFT code, with a search for lower electronic states (12 atoms): 22 s on 8 vCPUs (Intel Xeon).", "RPBE single point of a molecule in our DFT code, with a search for lower electronic states (12 atoms): 12 s on 8 vCPUs (Intel Xeon).", "HSE06-D3(BJ) single point of a molecule in our DFT code, with a search for lower electronic states (12 atoms): 27 s on 8 vCPUs (Intel Xeon).", "rev-vdW-DF2 single points on 4 structures in our DFT code, with a search for lower electronic states (85 atoms): 689 s on 16 vCPUs (AMD EPYC).", "RPBE single points on 4 structures in our DFT code, with a search for lower electronic states (85 atoms): 1,015 s on 16 vCPUs (Intel Xeon).", "HSE06-D3(BJ) single points on 4 structures in our DFT code, with a search for lower electronic states (85 atoms): 101 s on one H100.", "r²SCAN+rVV10 force constants by finite differences in our DFT code, 5 runs (73 to 85 atoms): 2,572 to 8,043 s each on 16 vCPUs (Intel Xeon, Intel Xeon 6975P-C).", "r²SCAN+rVV10 force constants by finite differences in our DFT code (12 atoms): 286 s on 8 vCPUs (Intel Xeon)."]}